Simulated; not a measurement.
{"formula": "Sc0.938Mo0.062N", "space_group": "Fm-3m", "property": "random alloy", "of": {"alloy": "Sc1-xMoxN", "x": 0.062}, "method": {"name": "r²SCAN on a special quasirandom cell of 64 atoms, at 0 K and without the entropy of mixing", "program": "The DFT code, and icet 4.0 for the arrangement", "known_error": "We have no test on such alloys, and in our tests on eight alloys of two metals, the mixing energy missed the measured or fitted one by 17 meV per atom on average, and by 48 in Cu–Au."}, "notes": ["In our tests two codes' mixing energies differed by up to 1.3 meV per atom, which here would be 0.04 eV in the interaction parameter.", "The cell's spins were started in the antiferromagnetic order that was found for MoN. No other start was tried, so a lower state may exist, and a real alloy's spins may be disordered. The mixing energy is taken from each end member's own lowest state, which for ScN has no moments.", "In our tests on metals, r²SCAN made strong magnets' moments 14% too large on average, and gave moments to many that have no magnetic order, which can also shift a mixing energy.", "Without a U, r²SCAN's gap in a compound with moments on an open d shell can be several times too narrow, or missing.", "The cell holds only 2 Mo atoms, so it is a rough stand-in for a random alloy.", "The distances are means over each shared site's 6 nearest atoms.", "The formation energy is relative to hcp Sc (ferromagnetic in r²SCAN, unlike the real metal; the moments lower that metal by about 40 meV per Sc atom), bcc Mo and N₂ molecules."], "caution": "Some of these results are doubtful; see the notes after them.", "structure": {"cell": {"a": 4.48}, "sites": [[{"Sc": 0.938, "Mo": 0.062}, "4a", 0, 0, 0], ["N", "4b", 0.5, 0.5, 0.5]], "relaxed_in": "r²SCAN", "starting_structure": "one between the relaxed ScN and MoN, both begun in the structure of ScN, which is a measured one from the Crystallography Open Database"}, "values": {"mixing_energy_meV_per_atom": -31.7, "interaction_parameter_eV_per_shared_site": -1.082, "formation_energy_eV_per_atom": -2.082, "net_spin_moment_μB_per_atom": 0.0, "mean_sizes_of_spin_moments_in_atomic_spheres_μB": {"Mo": 0.69}, "density_g_per_cm3": 4.59, "volume_Å3_per_atom": 11.24, "volume_above_vegards_law_percent": -0.6, "mean_nearest_neighbour_distances_Å": {"Sc–N": 2.24, "Mo–N": 2.22}}, "ground_state": {"method": "r²SCAN", "program": "dft", "energy_above_hull_meV_per_atom": 0}, "notes_on_the_results": {"notes": ["The cell has no gap in r²SCAN, so HSE06 wasn't run.", "By a learned potential, MoN would distort in this structure and gain 237 meV per atom. Its energy and volume leave that out, while the alloy's cell was free to distort, so the mixing energy may be too low, and the departure from Vegard's law may be the distortion's.", "Among measured and predicted phases the hull is of ScN (Fm-3m) and Sc3MoN4 (P2/c), and lies 29 meV per atom below the end members in this structure, from which the mixing energy is taken. The alloy lies below that hull.", "The mixing energy takes the end members on the cell's own k-points, and would be −31.7 meV per atom with them on their usual meshes. In our tests on small cells of metals, the k-points left errors of up to 4 meV per atom in the mixing energy.", "Of its spins, 1 of the 2 on Mo ended reversed.", "The structure is the supercell's average, in ScN's symmetry, and the atoms lie up to 0.18 Å from its sites. A learned potential took the relaxation's first steps, and DFT finished it."]}, "run_times": {"this_property": ["r²SCAN single point, 5 runs (2 atoms): from 2 s (7×7×7 k-mesh, spin-polarised) to 2 s (8×8×8 k-mesh, light settings) on 4 vCPUs (AMD EPYC), summing to 10 s.", "r²SCAN relaxation (2 atoms, 9×9×9 k-mesh, 4 steps): 2 s on 4 vCPUs (AMD EPYC).", "r²SCAN single point with band energies, 2 runs (2 atoms, 10×10×10 k-mesh): 2 s (bands at 12 k-points) and 3 s (bands at 177 k-points) on 4 vCPUs (AMD EPYC).", "The learned potential PET-MAD, first guess at the structure, which DFT may not use (2 atoms): 14 s on 4 vCPUs (AMD EPYC).", "r²SCAN single point, 9 runs: from 2 s (2 atoms, 432 k-points, spin-polarised) to 20 s (2 atoms, 3,840 k-points) on 4 vCPUs (Intel Xeon), summing to 52 s.", "r²SCAN single point, 2 runs (spin-polarised): 18 s (4 atoms, 1,920 k-points) and 6.7 min (64 atoms, 120 k-points) on 16 vCPUs (Intel Xeon).", "r²SCAN relaxation, 8 runs: from 6 s (2 atoms, 16×16×16 k-mesh, spin-polarised, 4 steps) to 13 s (2 atoms, 22×22×22 k-mesh, spin-polarised, 4 steps) on 4 vCPUs (Intel Xeon), summing to 68 s.", "r²SCAN relaxation, 3 runs (spin-polarised): from 12 s (4 atoms, 4,950 k-points, 6 steps) to 10 min (64 atoms, 72 k-points, 5 steps) on 16 vCPUs, summing to 16 min.", "r²SCAN single point with band energies, 4 runs (spin-polarised): from 7 s (4 atoms, 4,950 k-points, bands at 442 k-points) to 15 min (64 atoms, 120 k-points, bands at 208 k-points) on 16 vCPUs (Intel Xeon), summing to 28 min.", "The learned potential PET-OMat, relaxations of the shaken end members, with the choice of their supercell (64 atoms): 34 s on 4 vCPUs (Intel Xeon).", "icet and the learned potential PET-OMat, search for a special quasirandom structure, and its relaxation to start DFT from (64 atoms): 26 s on 4 vCPUs (Intel Xeon).", "Together these used 14 vCPU-hours.", "Its runs, timed or not, include those on its pure end members."]}}